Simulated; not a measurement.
{"formula": "Tb3ONSe2", "space_group": "C2/m", "property": "point defect", "of": {"defect": "interstitial H"}, "method": {"name": "r²SCAN supercell at one k-point, searched from several starting structures in PBEsol, corrected for its size, and set against HSE06's band edges", "program": "VASP 6.6.1, with our DFT code for the band edges and the permittivity, and pydefect 0.10.1 for the correction", "known_error": "Hydrogen's levels were 0.07 eV from measured ones on average in eight semiconductors; formation energies were 0.5 eV off for Schottky and Frenkel pairs, nearly all in halides, and a like calculation of neutral oxygen vacancies was 0.8 eV off."}, "notes": ["Charges from +1 to −1 were calculated, in a supercell of 56 atoms whose images lie 9.7 Å apart. There, at one mean-value k-point, away from Γ, VASP relaxed twelve defect structures with PBEsol, and then, with r²SCAN, the best at each charge that the defect held. A relaxation stops, often at its first step in the second functional, once it is predicted to gain under 4 meV more in the first or 8 meV in the second, and that gain is counted. One that runs out of steps may have up to 50 meV left. The size correction (after Kumagai and Oba) uses a static permittivity of 13.0 to 16.6 by axis.", "Aligned by the mean electrostatic potential, HSE06's valence-band top lies 0.35 eV below r²SCAN's, and its conduction-band bottom 0.13 eV above r²SCAN's, whose gap is 2.45 eV with the supercell's settings. The 4f electrons of Tb are held in the core, so any band edge, level or trapping that they would bring is left out. Unless it is said below, a deep level stays put while those edges move, so its depth changes by that edge's shift.", "The competing phases have Tb only as trivalent, so a real phase with another valence could raise the defect's least cost.", "Only its likeliest places were calculated, so a lower one may have been missed. Only the nearest neighbours are listed, so longer bonds may be left out. HSE06 often makes so wide a gap too narrow, by a few tenths of an eV or, in the widest, by over 2 eV, so levels may lie further from one edge or both than is given, and one just inside the true gap may be missed. The edges' error also passes into the formation energies of charged states, and of those with a shallow or localised carrier.", "The remaining notes are on the crystal's structure and ground state.", "Tb is calculated as trivalent, with its 4f electrons held in the core, so their moment and levels are left out. Its PAW file is pslibrary's, regenerated with an added f projector that was set by agreement with VASP.", "Tb's filled 4f level can really lie above the anions' bands, and narrow the gap greatly.", "The gap in r²SCAN is usually too narrow, unless a real 4f level lies inside it."], "structure": {"cell": {"a": 15.548, "b": 3.914, "c": 9.753, "beta": 98.17}, "sites": [["Tb", "4i", 0.0476, 0, 0.2586], ["Tb", "4i", 0.1943, 0, 0.675], ["Tb", "4i", 0.3926, 0, 0.0555], ["O", "4i", 0.4627, 0, 0.8623], ["N", "4i", 0.0952, 0, 0.811], ["Se", "4i", 0.2141, 0, 0.1497], ["Se", "4i", 0.3702, 0, 0.5289]], "relaxed_in": "r²SCAN", "starting_structure": "a calculated one from the Materials Project"}, "values": {"host_band_gap_eV": 2.94, "stable_charges": [1, -1], "transition_levels": [{"charges": "+1/-1", "above_valence_band_eV": 2.08, "below_conduction_band_eV": 0.85}], "formation_energy_with_fermi_level_at_valence_band_top_eV": {"+1": -0.92, "-1": 3.24}, "formation_energy_with_fermi_level_in_mid_gap_eV": 0.54, "growth_for_these_energies": {"favours_the_defect": "most", "chemical_potentials_from_elements_at_0_K_eV": {"H": -0.71}, "in_equilibrium_with": ["H₂ gas at 1000 K and 1 bar"]}}, "ground_state": {"method": "r²SCAN", "program": "our DFT code", "energy_above_hull_meV_per_atom": 2, "magnetic_order_without_4f_moments": "none"}, "notes_on_the_results": {"notes": ["The level (+1/−1) takes more than one electron at once (negative U), and there the charge 0 lies 0.80 eV higher by a hydrogen-like estimate.", "At a charge of +1, it has 1 N at 1.05 Å. At a charge of −1, it has 2 Tb at 2.22 to 2.26 Å and 1 N at 2.66 Å.", "H₂ is taken as no richer than at 1000 K and 1 bar, and all else is at 0 K. Steam and hydrogen's other gaseous compounds are counted only as solids at 0 K, so in a crystal that hydrogen reduces easily the true formation energy is higher. With the Fermi level less than 0.92 eV above the valence-band top its energy is below zero, so it would form until it had pushed the Fermi level back."]}, "run_times": {"this_property": ["Our DFT code, r²SCAN single point (14 atoms, 36 k-points): 11 s on 4 vCPUs (AMD EPYC).", "Our DFT code, HSE06 single point with band energies (14 atoms, 36 k-points, bands at 2 k-points): 2.6 min on 16 vCPUs (AMD EPYC).", "Our DFT code, r²SCAN single point with band energies (14 atoms, 81 k-points, bands at 4 k-points): 24 s on 4 vCPUs (AMD EPYC).", "Our DFT code, r²SCAN DFPT Γ-point phonons, permittivity and Born charges with their ground state (14 atoms, 60 k-points, 768-point k-mesh for the field's response in a reduced basis): 24 min on 16 vCPUs (AMD EPYC).", "pydefect, finite-size charge corrections, 12 runs: 2 s each on 4 vCPUs (Intel Xeon), summing to 24 s.", "Its runs, timed or not, include those on the perfect crystal, and any on an element, but not those behind its hull of competing phases."]}}